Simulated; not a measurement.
{"formula": "Na4ThW4O16", "space_group": "I4_1/a", "property": "band gap", "method": {"name": "HSE06, without phonons or spin–orbit coupling, but for the values that name the coupling", "program": "dft"}, "notes": ["HSE06's band edges were sought on its k-mesh, at points where the ground state's bands lie at or near their edges, and where its own levels pointed to a narrower gap. So a place that symmetry doesn't fix is usually taken from those bands, and is only rough.", "The change that spin–orbit coupling makes to the gap is from HSE06 made self-consistent with it.", "Coordinates of k are in the reciprocal axes of the conventional cell."], "structure": {"origin_choice": 2, "cell": {"a": 11.504, "c": 11.752}, "sites": [["Na", "16f", 0.1199, 0.0317, 0.3447], ["Th", "4a", 0, 0.25, 0.125], ["W", "16f", 0.0913, 0.0677, 0.8675], ["O", "16f", 0.0402, 0.4099, 0.7964], ["O", "16f", 0.0604, 0.3634, 0.2875], ["O", "16f", 0.0867, 0.4281, 0.0585], ["O", "16f", 0.1815, 0.4556, 0.4816]], "relaxed_in": "r²SCAN", "starting_structure": "a measured one from the Crystallography Open Database"}, "values": {"band_gap_eV": 6.21, "gap_type": "indirect, but nearly direct", "valence_top_at": "near k = (0.3, 0.41, 0)", "conduction_bottom_at": "Γ", "least_direct_gap_eV": 6.23, "least_direct_gap_at": "Γ", "band_gap_with_spin_orbit_eV": 6.17, "gap_type_with_spin_orbit": "direct, or nearly so", "least_direct_gap_with_spin_orbit_eV": 6.17}, "ground_state": {"method": "r²SCAN", "program": "dft", "energy_above_hull_meV_per_atom": 0, "band_gap_eV": 5.11, "band_gap_with_spin_orbit_eV": 5.05, "magnetic_order": "none"}, "notes_on_the_results": {"notes": ["At their nearest, the two edges' k-points lie 0.28 Å⁻¹ apart."], "on_the_method": {"known_error": "In our tests on 35 oxides of early transition metals to which it gave over 4 eV, HSE06's gap was always wider than the measured one, mostly an edge of absorption, by 1.0 eV on average."}}, "run_times": {"this_property": ["HSE06 single point with band energies, 2 runs (50 atoms): 53 s (2×2×2 k-mesh, bands at 2 k-points) and 57 s (4 k-points, bands at 1 k-point) on 16 vCPUs (Intel Xeon).", "HSE06+SOC single point with band energies (50 atoms, 4 k-points, bands at 1 k-point): 3.5 min on 32 vCPUs (Intel Xeon).", "Together these used 2.3 vCPU-hours."]}}